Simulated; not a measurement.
{"formula": "Ta4NiPt", "space_group": "P4/mcc", "property": "plasma frequency and Fermi velocity", "method": {"name": "r²SCAN", "program": "The DFT code and BoltzTraP2 26.3.1", "known_error": "In our tests on 28 metals, its plasma frequencies missed the measured ones by 13% in the median and were mostly too high, most of all in the magnets Fe and FeSn, at 1.7 and 2.6 times the measured."}, "notes": ["BoltzTraP2 interpolated the bands from 684 irreducible k-points. The sums over the Fermi surface are at 300 K, without spin–orbit coupling. The plasma frequency is Drude's, unscreened. All electrons are taken to have one mean free path λ, which isn't calculated. Correlations that make electrons heavier are left out."], "values": {"plasma_frequency_eV": 3.24, "rms_fermi_velocity_1e5_m_per_s": 3.07, "resistivity_times_mean_free_path_1e-16_ohm_m2": 15.3, "lowest_plasma_frequency_eV": 2.76, "highest_plasma_frequency_eV": 4.03, "resistivity_times_mean_free_path_along_best_axis_1e-16_ohm_m2": 10.2, "resistivity_times_mean_free_path_along_worst_axis_1e-16_ohm_m2": 20.5}, "structure": {"cell": {"a": 6.282, "c": 5.028}, "sites": [["Ta", "8m", 0.1485, 0.3346, 0], ["Ni", "2a", 0, 0, 0.25], ["Pt", "2c", 0.5, 0.5, 0.25]], "relaxed_in": "r²SCAN", "starting_structure": "a calculated one from the Alexandria database"}, "ground_state": {"method": "r²SCAN", "program": "dft", "energy_above_hull_meV_per_atom": 58, "magnetic_order": "none"}, "notes_on_the_results": {"notes": ["The plasma frequency is 2.76 eV in the ab plane and 4.03 along c, with a root mean square of 3.24. On their own k-mesh, these sums have 0.70 states per eV and atom at the Fermi level.", "The resistivity times λ is 20.5 × 10⁻¹⁶ Ω m² in the ab plane and 10.2 along c, with a harmonic mean of 15.3."]}, "run_times": {"this_property": ["r²SCAN single point with band energies (12 atoms, 250 k-points, bands at 48 k-points): 33 s on 4 vCPUs (Intel Xeon).", "r²SCAN single point with band energies, 6 runs (12 atoms, 250 k-points): from 15 s (bands at 115 k-points) to 33 s (bands at 320 k-points) on 16 vCPUs (Intel Xeon), summing to 2.6 min.", "BoltzTraP2, band interpolation and Boltzmann transport, 4 runs (12 atoms, 10 bands): from 5 s (48 irreducible k-points) to 10 s (684 irreducible k-points) on 4 vCPUs (AMD EPYC), summing to 28 s.", "Together these used 46 vCPU-minutes."]}}